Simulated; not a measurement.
{"formula": "Na6ZnS4", "space_group": "P6_3mc", "property": "second-order optical susceptibility", "method": {"name": "r²SCAN perturbation theory to third order, for the electrons at low frequency with the ions held", "program": "The DFT code, with our own scripts for the figures over directions", "known_error": "In our tests on 17 crystals with gaps over 1.5 eV in r²SCAN, a main entry was typically 15% from the one measured with infrared light and at worst 3 times it, in NaNO₂, and small entries were far rougher."}, "notes": ["The response has local fields but no excitons, and keeps r²SCAN's own gap, which is about 2.8 eV on its k-mesh, though a mesh can miss the band edges.", "d is half of χ⁽²⁾, in Voigt's notation with x along a and z along c. Symmetry, and Kleinman's at low frequency, gives the entries that aren't listed, and all change sign in the inverted crystal.", "A powder's d is Kurtz and Perry's root mean square over orientations, which ignores phase matching. The largest d is a size, without its sign.", "Miller's ratio is the powder's d over the cube of the mean linear susceptibility.", "The remaining notes are on the crystal's structure and ground state.", "The gap in r²SCAN is typically 20 to 30% too narrow, by our tests."], "values": {"powder_d_pm_per_V": 2.1, "largest_d_with_pump_and_harmonic_polarised_alike_pm_per_V": 5.05, "light_polarised_for_that_d": "along c", "d_pm_per_V": {"d33": 5.05, "d31": -1.1}, "refractive_indices_for_light_polarised": {"across c": 1.895, "along c": 1.91}, "miller_ratio_pm_per_V": 0.118}, "structure": {"cell": {"a": 8.889, "c": 6.867}, "sites": [["Na", "6c", 0.1475, 0.8525, 0], ["Na", "6c", 0.4699, 0.5301, 0.327], ["Zn", "2b", "1/3", "2/3", 0.7101], ["S", "2b", "1/3", "2/3", 0.0549], ["S", "6c", 0.188, 0.812, 0.6033]], "relaxed_in": "r²SCAN", "starting_structure": "a calculated one from the Materials Project"}, "ground_state": {"method": "r²SCAN", "program": "dft", "energy_above_hull_meV_per_atom": 0, "magnetic_order": "none"}, "run_times": {"this_property": ["r²SCAN DFPT Raman tensors and χ⁽²⁾ with their ground state (22 atoms, 36 k-points, further k-points of its own for the field's response): 2.6 min on 16 vCPUs (AMD EPYC)."]}}